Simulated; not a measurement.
{"film": "amorphous In–Ga–Zn oxide (In:Ga:Zn = 2:1:1)", "defect": "one added H", "series": "Added H atoms in amorphous In–Ga–Zn oxide (In:Ga:Zn = 2:1:1), from site to site", "method": "Plane-wave PAW DFT in our DFT code, at the one k-point (¼, ¼, ¼) and at the film's own fixed lattice. r²SCAN found the structures, with the middle of a smooth cutoff at 330 eV in the searches and then at 540 eV. HSE06, DD-PBE0 and HISS are single points at those structures, at 510 eV. DD-PBE0 has 1/ε∞ = 0.267 of exact exchange, by the film's calculated ε∞, and HISS is a double range-separated hybrid. An even number of electrons was relaxed without spin, and then tested for a lower magnetic state in r²SCAN, but in the hybrids only at saddles with a narrow gap. \"HSE06, relaxed\" is no single point, but has each structure converged again in HSE06. At each charge DFT relaxed starting structures about the site, and for a full shell that stayed there a learned potential proposed more. The lowest form at the site was taken, which needn't be the lowest in the cell. Where hops were searched, it then settled, step by step, into any lower minimum that it reaches with its electrons kept, either over less than 0.2 eV or, if that minimum is no hop away, by a way no higher than its lowest hop. Values are for the settled form unless they say otherwise. H was searched throughout one sphere, of radius 3.5 Å about an O, so its forms lie at different places. At +1 it's a hydroxyl. At −1 it was searched as H⁻ on metal, and separately as a hydroxyl beside two electrons that metals trap within 4.2 Å of the H, and a level takes the lower of those in each method unless it says otherwise. That second search mostly began by drawing two metals together as the O between them made way. It had no learned potential, hops or settling, so how fast its form arises is unknown, and charge 0 wasn't started from it. A formation energy has the Fermi level at the conduction edge, counts O from ½O₂ and H from ½H₂ at rest, and has Kumagai and Oba's correction for a charge's images. A level (q/q′) is the Fermi level at which those charges tie. Levels are counted from the same method's conduction edge in the perfect cell, with its atoms at rest, so a negative one is in the gap and a positive one in the band. That edge is at Γ, from a 2×2×2 mesh. Electrons that spread over more than a quarter of the atoms are the band's, and give no value. Atoms' shares and charges, lengths and harmonic wavenumbers are r²SCAN's. A free energy adds the ideal gas and three modes for each atom that comes or goes, and no other change in the film's vibrations or edges. To see whether the glass itself had relaxed, each full shell's form was undone, with any missing O put back in the best of up to 25 holes. A form one hop away wasn't, and may include such a gain. It's the end of one of the lowest few hops, and others may end lower. In, Ga and Zn count as bonded to O within 2.65, 2.35 and 2.5 Å, and to H within 2.45, 2.2 and 2.25. A bond to O is broken or made if it passes that by 0.15 Å on both sides. Coordinates are in Å from the O, the vacant site, the H or the middle of two H.", "film's_making": "The film is modelled by 8 cubic, periodic and stoichiometric cells of 171 atoms, with no surface and no hydrogen of their own. A learned potential cooled each from a melt, at 10 K/ps from 1,900 to 700 K, at no pressure. r²SCAN relaxed the cells to zero pressure, though a cube keeps a shear stress of about 1 GPa, and aged them: it put a vacancy (neutral, and +2) or a proton at each O, or a hydride beside each metal atom, relaxed, undid that and relaxed again, and kept any form that was over 0.04 eV lower with no O–O or metal–metal bond. A wider search can still find lower ones. A sputtered or ALD film isn't made so, and its structure may differ.", "known_errors": "At 34 sites r²SCAN's search was repeated with twice the effort and another seed. Of their 60 forms, 49 kept their energy within 0.05 eV. Seven came out lower, by up to 0.4 eV (about 30% of r²SCAN's gap), and four higher, by up to 0.75. Forms in five compositions were relaxed again in cells eight times as large, in r²SCAN at the lower cutoff and with no new search. Some bare vacancies then gave their electrons to the band, and fell by 0.4 to 1.5 eV (30% of r²SCAN's gap or more), so the small cell can hold forms that a film wouldn't. They were all three neutral ones whose filled level lay within 0.3 eV of the conduction edge, three of 13 from there to 0.7, and seven of nine at +1 within 0.6, but none of 13 deeper forms. With electrons kept at the defect, 39 levels moved by 0.05 eV (root mean square; 4% of that gap), and 81 formation energies by 0.06, but 20 others, in which more than five atoms move over 0.5 Å, by 0.18 (15%). At the same structures, 16 r²SCAN levels differed in VASP by 0.04 eV, and 40 formation energies by 0.07 (root mean squares; 3 and 5% of the gap). From each method's conduction edge, 29 levels lay on average 0.57 eV higher in r²SCAN than in the RPA with G₀W₀'s edge, and 0.40 higher in HSE06 (19 and 14% of G₀W₀'s gap). DD-PBE0's and HISS's differed from the RPA's by 2 and 5% of it (root mean squares), though their gaps are 17% wider. Those tests were made before the hydroxyl was searched at −1. With about twice the starts its energy stayed within 0.05 eV at 17 of 24 sites, fell at six, by up to 0.3 eV (about 25% of r²SCAN's gap), and rose at one, by 0.4. A site then also starts from the whole cell's other minima, which lowered about one in eight, by a median of 0.3 eV and up to 1.2. Others may be missed by as much. In cells eight times as large, 20 forms with two electrons trapped beside one H were relaxed again too. Five of the nine whose filled level lay over r²SCAN's conduction edge or within 0.3 eV of it gave them to the band, but none of 11 deeper ones. With their electrons kept, their levels moved by 0.05 eV (root mean square; 3% of r²SCAN's gap). With the hydroxyl, 13 r²SCAN levels differed in VASP by 0.02 eV (2% of the gap), and 11 lay on average 0.57 eV over the RPA's, HSE06's 0.36 over, DD-PBE0's 0.04 under and HISS's 0.06 over (19, 12, 1 and 2% of G₀W₀'s gap). The correction for images puts its whole charge at the H, which by a model of two point charges lowers its level by about 0.02 eV.", "lab_check": "We found no measured thermodynamic level or formation energy of this defect in an amorphous film, so those and their trends with composition are unchecked. r²SCAN and HSE06 make H a shallow donor in crystalline ZnO, In₂O₃ and β-Ga₂O₃, as H or muonium is observed to be, while DD-PBE0 and HISS put its (+1/−1) level 0.3 eV under β-Ga₂O₃'s conduction edge. In dense amorphous InGaZnO₄ each method makes the lowest H⁺ stabler than the lowest H⁻ up to the conduction edge, in all eight cells, and in HSE06 no neutral atom was stable at any of 58 sites, as measured carriers and muons imply. A hydroxyl beside two trapped electrons, which was searched after that check, is stabler than the cell's lowest H⁺ at the edge in one of them in DD-PBE0 and HISS, and in none in r²SCAN or HSE06. With no bar set, H⁻'s filled level there (at the 50 or so sites where it stood out from the valence band) was on average 27% shallower in HSE06 than a measured state that grows with H but may be OH's, and 3 to 6% deeper in HISS and DD-PBE0. Five of hydrogen's harmonic wavenumbers in crystalline ZnO and In₂O₃ were 5.3% from measured ones in r²SCAN (root mean square, with the stretches' anharmonicity taken out), which just misses our bar of 5%. HSE06's gap of amorphous InGaZnO₄ is 21% under measured ones, and DD-PBE0's and HISS's are 8 to 9% over.", "cell": {"atoms": "In36 Ga18 Zn18 O99", "side_Å": 13.07, "film's_density_g/cm³": 6.1}, "site": "cell 1, site 74, an O that was chosen at random, apart from its cell's others", "cell's_gap_eV": {"r²SCAN": 1.39, "HSE06": 2.46, "DD-PBE0": 3.31, "HISS": 3.38, "HSE06, relaxed": 2.52}, "calculated_static_permittivity_in_the_correction": 13.8, "charges": [{"charge": "+1", "starting_structures": "56, of which 13 went to another place or bonding", "hydrogen_is": "a hydroxyl", "hydrogen": [{"nearest_O_Å": 0.978, "next_O_Å": 2.07, "between_those_O_Å": 2.98, "nearest_O's_metals": "Ga at 2.12 Å (6 O), In at 2.18 Å (6 O), In at 2.33 Å (6 O)", "Bader_charge_e": 0.61}], "from_the_chosen_site_Å": 3.26, "film's_change": {"furthest_move": "O by 0.25 Å"}, "atoms_within_3.5_Å_xyz": "H 0.00 0.00 0.00; O -0.52 -0.03 -0.83; O 0.23 0.38 2.02; O -0.02 -2.31 0.96; In -1.42 -2.01 -0.85; In -1.30 2.12 -1.26; Ga 0.23 -0.04 -2.82; In 1.56 -1.28 2.06; Ga 0.81 2.10 2.17; O 2.94 -1.02 0.46; O 0.60 1.95 -2.44; O -2.59 1.95 0.46; O 2.20 2.33 0.95; O 2.10 -0.50 -2.56; O -2.86 -1.69 1.00; Zn -3.38 0.25 0.86", "H's_wavenumbers_cm⁻¹": [3525, 972, 716], "formation_energy_eV": {"r²SCAN": -0.97, "HSE06": -0.75, "DD-PBE0": -0.39, "HISS": -0.41, "HSE06, relaxed": -0.72}, "of_which_the_images'_correction_in_r²SCAN_eV": 0.12, "to_add_for_a_free_energy_eV": {"for its H, against 0.05 bar of H₂": {"100 °C": 0.44, "250 °C": 0.56}}}, {"charge": "0", "searched_without": "any start from the hydroxyl beside trapped electrons, which with one electron may be a form too, and the lowest", "starting_structures": "2, of which 2 gave electrons to the conduction band", "no_form": "r²SCAN found none here, and the hybrids weren't tried."}, {"charge": "−1", "searched_as": "H⁻ on metal", "starting_structures": "45, of which 5 went to another place or bonding and 6 gave electrons to the conduction band", "hydrogen_is": "H on metal", "hydrogen": [{"nearest_O_Å": 2.397, "its_metals": "Ga at 1.78 Å (4 O), In at 2.03 Å (5 O)", "Bader_charge_e": -0.48}], "from_the_chosen_site_Å": 3.33, "film's_change": {"furthest_move": "O by 0.89 Å", "move_over_0.5_Å": "2 O", "bonds_broken": "1 In–O and 1 Zn–O", "bonds_made": "1 In–O, 1 Ga–O and 1 Zn–O"}, "atoms_within_3.5_Å_xyz": "H 0.00 0.00 0.00; Ga 0.64 0.10 -1.66; In -0.70 -1.88 0.30; O 0.98 -1.80 -1.24; Zn -2.29 0.54 -0.94; O -0.92 1.07 -2.18; O -2.30 1.25 0.86; O 0.12 2.79 0.02; O -2.15 -1.49 -1.22; O 2.04 1.36 -1.59; O 1.84 1.08 2.02; O -1.69 -1.38 2.12; In 2.08 2.28 0.35; Ga -1.20 2.63 1.29; O 0.96 -2.65 1.59", "H's_wavenumbers_cm⁻¹": [1204, 1053, 735], "highest_filled_Kohn–Sham_level_with_over_8%_on_H,_where_near_or_over_the_valence_edge_eV": {"r²SCAN": -1.15, "HSE06": -2.07, "DD-PBE0": -2.91, "HISS": -2.88, "HSE06, relaxed": -2.11}, "formation_energy_eV": {"r²SCAN": 1.34, "HSE06": 1.24, "DD-PBE0": 0.87, "HISS": 0.94, "HSE06, relaxed": 1.21}, "of_which_the_images'_correction_in_r²SCAN_eV": 0.08, "to_add_for_a_free_energy_eV": {"for its H, against 0.05 bar of H₂": {"100 °C": 0.3}}}, {"charge": "−1", "searched_as": "a hydroxyl beside two trapped electrons", "starting_structures": "98, of which 58 gave electrons to the conduction band, 10 went to another place or bonding and 4 trapped their charge elsewhere in the film", "hydrogen_is": "a hydroxyl", "hydrogen": [{"nearest_O_Å": 0.991, "next_O_Å": 1.77, "between_those_O_Å": 2.72, "nearest_O's_metals": "Zn at 1.92 Å (4 O), In at 2.28 Å (6 O), In at 2.33 Å (5 O)", "Bader_charge_e": 0.62}], "trapped_electrons": {"of_the_highest_filled_level": "In with 3 O has 25% (and gains 0.72 e), In with 5 O has 13% (and gains 0.33 e)", "closest_of_those_metals": "In–In at 2.97 Å, against 3.58 in the perfect film"}, "from_the_chosen_site_Å": 2.78, "film's_change": {"furthest_move": "O by 1.22 Å", "move_over_0.5_Å": "1 O", "bonds_broken": "1 In–O"}, "atoms_within_3.5_Å_xyz": "H 0.00 0.00 0.00; O -0.81 -0.53 -0.19; O 1.35 0.68 0.92; Zn -2.33 0.64 -0.36; O 0.84 0.35 -2.29; O 1.32 -2.06 -0.33; Zn 0.08 0.48 2.43; In -0.02 -1.54 -2.07; In -0.87 -2.50 1.05; O -1.47 2.37 -0.75; O -0.04 -1.41 2.61; In 2.73 -0.95 0.78; Ga 1.93 2.40 0.96; O -1.48 1.60 2.43; In -0.11 2.32 -2.48", "H's_wavenumbers_cm⁻¹": [3227, 1120, 959], "trapped_electrons'_Kohn–Sham_level_eV": {"r²SCAN": -0.5, "HSE06": -1.08, "DD-PBE0": -1.86, "HISS": -1.58, "HSE06, relaxed": -1.16}, "formation_energy_eV": {"r²SCAN": 0.65, "HSE06": 0.41, "DD-PBE0": 0.03, "HISS": 0.05, "HSE06, relaxed": 0.39}, "of_which_the_images'_correction_in_r²SCAN_eV": 0.09, "to_add_for_a_free_energy_eV": {"for its H, against 0.05 bar of H₂": {"100 °C": 0.45}}, "relaxed_at_+1,_in_r²SCAN_at_the_lower_cutoff": {"over_the_form_given_at_+1_eV": 1.69, "film's_furthest_atom_from_its_first_place_Å": 0.87}}], "level_(+1/−1)_from_the_conduction_edge_eV": {"r²SCAN": 0.81, "HSE06": 0.58, "DD-PBE0": 0.21, "HISS": 0.23, "HSE06, relaxed": 0.55}, "that_level_with_each_form_at_−1_eV": {"searched as H⁻ on metal": {"r²SCAN": 1.16, "HSE06": 1.0, "DD-PBE0": 0.63, "HISS": 0.68, "HSE06, relaxed": 0.96}, "searched as a hydroxyl beside two trapped electrons": {"r²SCAN": 0.81, "HSE06": 0.58, "DD-PBE0": 0.21, "HISS": 0.23, "HSE06, relaxed": 0.55}}, "stable_charge_at_the_conduction_edge,_before_any_hop": {"r²SCAN": "+1", "HSE06": "+1", "DD-PBE0": "+1", "HISS": "+1", "HSE06, relaxed": "+1"}, "those_methods_agree_on_it": true, "note_on_the_runs": "A run of rough relaxations has up to four, with the time of all and the steps of the longest.", "run_times": ["rough r²SCAN relaxations of a search, in our DFT code, 32 runs (171 to 172 atoms): 64 to 643 s each on 8 vCPUs (AMD EPYC, Intel Xeon).", "relaxations with a learned potential, and not DFT, 2 runs (172 atoms): 6 to 7 s each on one shared H100.", "r²SCAN relaxation and single point, in our DFT code, 3 runs (172 atoms): 241 to 332 s each on 8 vCPUs (AMD EPYC, Intel Xeon).", "single points in HSE06, DD-PBE0, HISS, with the search for lower states, in our DFT code, 3 runs (171 to 172 atoms): 39 to 63 s each on one H200.", "HSE06 relaxation and single point, in our DFT code, 3 runs (171 to 172 atoms): 27 to 28 s each on one H200.", "r²SCAN force constants by finite differences, in our DFT code, 3 runs (172 atoms): 211 to 1,146 s each on 8 vCPUs (AMD EPYC, Intel Xeon).", "the molecule H₂ in each method, in our DFT code (2 atoms): 179 s on 8 vCPUs (AMD EPYC).", "rough r²SCAN relaxations of a search, in our DFT code, 27 runs (171 to 172 atoms): 148 to 2,343 s each on 4 vCPUs (AMD EPYC, Intel Xeon).", "single points in HSE06, DD-PBE0, HISS, with the search for lower states, in our DFT code (172 atoms): 44 s on one H100.", "HSE06 relaxation and single point, in our DFT code (172 atoms): 32 s on one H100.", "r²SCAN relaxation and single point, in our DFT code (171 atoms): 13 s on one H200.", "single points in r²SCAN, HSE06, DD-PBE0, HISS, with the search for lower states, in our DFT code (171 atoms): 138 s on one H200.", "single points in HSE06, with the search for lower states, in our DFT code (171 atoms): 36 s on one H200."]}